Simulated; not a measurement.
{"formula": "TaFeCoPt", "space_group": "Pmmm", "property": "magnetic moments under pressure", "method": {"name": "r²SCAN, from cells of slightly less and more volume with the shape and atoms relaxed, at 0 K", "program": "dft", "known_error": "In our tests of r²SCAN on three strongly magnetic metals, the net moment's fall with pressure was within 12% of the measured one in two of them, but three times too small in YFe₂, and in 29 crystals whose d ln m/d ln V was 1 or more, another meta-GGA found no magnetic order in half, and typically differed by a factor of two in the rest."}, "notes": ["The values leave out spin–orbit coupling.", "The remaining notes are on the crystal's structure and ground state.", "r²SCAN puts the magnetic metals Cr, Fe and Co too low in energy beside many of their compounds, so one that has been made can seem unstable, most of all where that element is among its competing phases.", "r²SCAN can give a metal moments that are too large, or that the real one lacks, and can choose the wrong order."], "values": {"log_moment_slope_with_log_volume": 1.45, "hydrostatic_bulk_modulus_GPa": 239}, "structure": {"cell": {"a": 3.671, "b": 3.793, "c": 3.862}, "sites": [["Ta", "1a", 0, 0, 0], ["Fe", "1d", 0.5, 0, 0.5], ["Co", "1f", 0.5, 0.5, 0], ["Pt", "1g", 0, 0.5, 0.5]], "relaxed_in": "r²SCAN", "starting_structure": "a calculated one from the Alexandria database"}, "ground_state": {"method": "r²SCAN", "program": "dft", "energy_above_hull_meV_per_atom": 150, "magnetic_order": "ferromagnetic"}, "notes_on_the_results": {"notes": ["With 2% less and more volume (steps of 0.02 in ln V), and the shape and atoms relaxed, in the same magnetic order, the pressure changes by +5.01 and −4.54 GPa, which is a bulk modulus of 239 GPa. Each 1% of volume changes a by 0.40%, b by 0.27% and c by 0.33%.", "The integral of the spin density's size, which is 0.99 μB per atom, changes by −2.83% when squeezed and by +2.99% when stretched, so d ln m/d ln V is 1.45. The net moment changes by −0.011 and +0.013 μB per formula unit."]}, "run_times": {"this_property": ["r²SCAN relaxation in a fixed cell, 6 runs (4 atoms, 3,744 k-points, spin-polarised, 1 step): 21 to 31 s each on 16 vCPUs, summing to 2.6 min."]}}